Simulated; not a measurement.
{"formula": "Sc8P3Te3Se", "space_group": "R-3m", "property": "electric field gradients and quadrupole couplings", "method": {"name": "r²SCAN", "program": "dft", "known_error": "In our tests on 74 crystals, 83 quadrupole couplings of various elements lay typically 10% from the measured ones, and within 25% four times in five, though small ones can be far off."}, "notes": ["The gradients are for atoms at rest. Vzz is the tensor's principal value of largest size. A coupling is the size of eQVzz/h, for the isotope's tabulated quadrupole moment Q (Stone, IAEA, INDC(NDS)-0833, 2021). A site's number counts its element's sites in the structure's order.", "Spin–orbit coupling is left out, which can move the gradients at and beside Te. In our tests it moved some heavy elements' by next to nothing, and Bi's in Bi₂Se₃ by over half."], "caution": "Some of these results are doubtful; see the notes after them.", "structure": {"cell": {"a": 7.731, "c": 19.702}, "sites": [["Sc", "6c", 0, 0, 0.2341], ["Sc", "18h", 0.1582, 0.8418, 0.0945], ["P", "9d", 0.5, 0, 0.5], ["Te", "9e", 0.5, 0, 0], ["Se", "3b", 0, 0, 0.5]], "relaxed_in": "r²SCAN", "starting_structure": "a calculated one from the Alexandria database"}, "values": {"sites": {"Sc1": {"Vzz_1e21_V_per_m2": 0.1, "asymmetry": 0.0, "Vzz_axis": "along c", "isotope": "45Sc", "quadrupole_coupling_size_MHz": 0.554, "highest_NQR_line_MHz": 0.119}, "Sc2": {"Vzz_1e21_V_per_m2": 2.34, "asymmetry": 0.02, "Vzz_axis": "at 82° to its shortest bond (to P)", "isotope": "45Sc", "quadrupole_coupling_size_MHz": 12.5, "highest_NQR_line_MHz": 2.67}, "P": {"Vzz_1e21_V_per_m2": 0.33, "asymmetry": 0.99}, "Te": {"Vzz_1e21_V_per_m2": -5.24, "asymmetry": 0.23}, "Se": {"Vzz_1e21_V_per_m2": -1.56, "asymmetry": 0.0}}}, "ground_state": {"method": "r²SCAN", "program": "dft", "energy_above_hull_meV_per_atom": 78, "magnetic_order": "none"}, "notes_on_the_results": {"notes": ["At P, Te and Se, a coarser mesh of k-points may change the gradient by up to a quarter, or by 0.04 × 10²¹ V/m² where it is small.", "Where the asymmetry is near 1, Vzz's sign and axis say little."]}, "run_times": {"this_property": ["r²SCAN single point with electric field gradients, 2 runs (15 atoms): 8 s (320 k-points) and 12 s (700 k-points) on 16 vCPUs (AMD EPYC)."]}}